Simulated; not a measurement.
{"formula": "WIr3", "space_group": "P6_3/mmc", "property": "pair of antisites", "of": {"defect": "Ir and W on each other's sites", "charge": 0}, "method": {"name": "r²SCAN supercell, relaxed in a fixed cell", "program": "dft", "known_error": "It wasn't checked against measurement; in seven tests a larger cell changed it by up to 0.34 eV, and may change it by more where the two atoms aren't neighbours or leave their sites."}, "notes": ["Two nearby atoms of unlike elements, from among Ir and W, were exchanged in a supercell of 48 atoms that repeats every 9.5 Å, and all atoms were relaxed in the fixed cell.", "The values leave out spin–orbit coupling."], "structure": {"cell": {"a": 5.507, "c": 4.399}, "sites": [["W", "2c", "1/3", "2/3", 0.25], ["Ir", "6h", 0.8336, 0.6672, 0.25]], "relaxed_in": "r²SCAN", "starting_structure": "a measured one from the Crystallography Open Database"}, "values": {"energy_to_exchange_two_nearby_atoms_eV": 1.57}, "ground_state": {"method": "r²SCAN", "program": "dft", "energy_above_hull_meV_per_atom": 0, "magnetic_order": "none"}, "notes_on_the_results": {"notes": ["The cheapest pair is Ir–W (2.72 Å), whose exchange takes 1.57 eV.", "The mean distance to the atoms that were nearest to each site goes from 2.73 to 2.73 Å with W on Ir's site and from 2.73 to 2.75 Å with Ir on W's site.", "A learned potential (PET-OMat) gave DFT its first guesses, and found no other low minimum by pushing the atoms around this pair, leaving aside any in which it goes back. Also relaxed: Ir–W (2.75 Å), 0.38 eV higher."]}, "run_times": {"this_property": ["The learned potential PET-OMat, relaxations of a supercell with an antisite pair (48 atoms, 2 defect positions): 29 s on 16 vCPUs (AMD EPYC).", "r²SCAN relaxation in a fixed cell, 3 runs (48 atoms, 25 k-points): from 6.2 min to 9.5 min (both of those: 4 steps) on 16 vCPUs, summing to 22 min.", "r²SCAN single point, 5 runs (48 atoms): from 3.2 min (25 k-points, spin-polarised) to 24 min (6×6×6 k-mesh) on 16 vCPUs, summing to 46 min.", "r²SCAN single point, 2 runs (8 atoms): 7 s (150 k-points) and 19 s (1,296 k-points) on 4 vCPUs.", "Together these used 18 vCPU-hours.", "Its runs, timed or not, include those on the perfect crystal."]}}